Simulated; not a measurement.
{"formula": "CaBi3O4Br3", "space_group": "I4mm", "property": "effective masses", "method": {"name": "r²SCAN+rVV10 without spin–orbit coupling or phonons, as the bare bands' conductivity masses, averaged over each edge's carriers at 300 K", "program": "The DFT code and BoltzTraP2 26.3.1"}, "notes": ["A carrier's mass is the harmonic mean over directions.", "The distance to the next band is the least at one k-point, among the states within 0.1 eV of the edge.", "Spin–orbit coupling on its heavy atoms can change the masses markedly.", "Coordinates of k are in the reciprocal axes of the conventional cell.", "The remaining notes are on the crystal's structure and ground state.", "The gap in r²SCAN+rVV10 is typically 20 to 30% too narrow, by our tests.", "With spin–orbit coupling a gap in r²SCAN+rVV10 is usually too narrow, so it needn't be nearer the real one than the gap without."], "caution": "Some of these results are doubtful; see the notes after them.", "values": {"electron_mass_mₑ": 0.34, "electron_masses_by_direction_mₑ": {"in the ab plane": 0.24, "along c": 1.7}, "electron_density_of_states_mass_mₑ": 0.42, "effective_density_of_conduction_states_at_300_K_per_cm3": 6.8e+18, "conduction_bottom_at": "zone-boundary point k = (0, 0, 1)", "distance_to_the_next_conduction_band_eV": 0.66, "hole_mass_mₑ": 5.0, "hole_masses_by_direction_mₑ": {"in the ab plane": 3.5, "along c": 44}, "hole_density_of_states_mass_mₑ": 12, "effective_density_of_valence_states_at_300_K_per_cm3": 1.1e+21, "valence_top_at": "zone-boundary point k = (0.5, 0.5, 0)", "distance_to_the_next_valence_band_eV": 0.25}, "structure": {"cell": {"a": 3.922, "c": 28.504}, "sites": [["Ca", "2a", 0, 0, 0], ["Bi", "2a", 0, 0, 0.2719], ["Bi", "2a", 0, 0, 0.4202], ["Bi", "2a", 0, 0, 0.6844], ["O", "4b", 0, 0.5, 0.2307], ["O", "4b", 0, 0.5, 0.4546], ["Br", "2a", 0, 0, 0.136], ["Br", "2a", 0, 0, 0.5528], ["Br", "2a", 0, 0, 0.8323]], "relaxed_in": "r²SCAN+rVV10", "starting_structure": "a calculated one, made by putting other elements into a structure from the Materials Project or the Crystallography Open Database and relaxing it with the learned potential PET-OMat"}, "ground_state": {"method": "r²SCAN+rVV10", "program": "dft", "energy_above_hull_meV_per_atom": 25, "magnetic_order": "none"}, "notes_on_the_results": {"notes": ["HSE06 puts the valence top near k = (0.1, 0.1, 1), so the holes' masses may differ from these."], "on_the_method": {"known_error": "We have no test on bands as narrow as its holes', whose masses depend strongly on the functional, and whose real carriers often hop as small polarons."}}, "run_times": {"this_property": ["r²SCAN+rVV10 single point with band energies, 2 runs (11 atoms, 49 k-points): 10 s (bands at 1 k-point) and 21 s (bands at 35 k-points) on 4 vCPUs.", "r²SCAN+rVV10 single point with band energies, 5 runs (11 atoms, 49 k-points): from 12 s (bands at 101 k-points) to 29 s (bands at 320 k-points) on 16 vCPUs (AMD EPYC), summing to 1.7 min.", "BoltzTraP2, band interpolation and Boltzmann transport (11 atoms, 4 bands, 555 irreducible k-points): 18 s on 4 vCPUs (AMD EPYC).", "Together these used 31 vCPU-minutes."]}}